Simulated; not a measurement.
{"formula": "InSbS3", "space_group": "Pnma", "property": "point defect", "of": {"defect": "F on S's site", "site": ["S", "4c", 0.3094, 0.25, 0.2082]}, "method": {"name": "HSE06 supercell at one k-point, with the atoms relaxed from where r²SCAN+rVV10 left them after a search in PBEsol, and corrected for its size, with r²SCAN+rVV10's changes of energy in a larger supercell of 120 atoms", "program": "VASP 6.6.1, with our DFT code for the band gap and the permittivities, and pydefect 0.10.1 for the correction", "known_error": "Twenty donors' levels were 0.13 eV from measured ones on average, but the eight deeper than 0.1 eV were 0.3 off and the worst 1.2; those tests had no larger supercell and no relaxation in the hybrid."}, "notes": ["Charges from +1 to −1 were calculated, in a supercell of 60 atoms whose images lie 10.1 Å apart. There, at one mean-value k-point, away from Γ, VASP relaxed 34 defect structures with PBEsol, and then, with r²SCAN+rVV10, the best at each charge that the defect held. A relaxation stops, often at its first step in the second functional, once it is predicted to gain under 4 meV more in the first or 8 meV in the second, and that gain is counted. One that runs out of steps may have up to 50 meV left. The size correction (after Kumagai and Oba) uses a static permittivity of 16 to 37 by axis. Each of three sites of S had its own search through the charges. The numbers here are for the site S3, on which the defect costs least in r²SCAN+rVV10, to within 0.05 eV, at a charge of −1.", "Only the nearest neighbours are listed, so longer bonds may be left out. An element's sites are numbered in the order in which the structure lists them.", "The remaining notes are on the crystal's structure and ground state.", "The gap in r²SCAN+rVV10 is typically 20 to 30% too narrow, by our tests."], "caution": "The crystal's structure or ground state is in some doubt; see the notes after the results.", "structure": {"cell": {"a": 9.325, "b": 3.824, "c": 13.277}, "sites": [["In", "4c", 0.1526, 0.25, 0.0438], ["Sb", "4c", 0.0268, 0.25, 0.6505], ["S", "4c", 0.001, 0.25, 0.8833], ["S", "4c", 0.1587, 0.25, 0.484], ["S", "4c", 0.3094, 0.25, 0.2082]], "relaxed_in": "r²SCAN+rVV10", "starting_structure": "a calculated one from the Materials Project"}, "values": {"host_band_gap_eV": 2.15, "stable_charges": [1, -1], "further_charges_may_be_stable": true, "transition_levels": [{"charges": "+1/-1", "above_valence_band_eV": 1.71, "below_conduction_band_eV": 0.43}]}, "ground_state": {"method": "r²SCAN+rVV10", "program": "our DFT code", "energy_above_hull_meV_per_atom": 0, "magnetic_order": "none"}, "notes_on_the_results": {"notes": ["VASP then relaxed the perfect cell and four of the defect's structures in HSE06, on the same lattice but without dispersion forces. The perfect cell's atoms moved by up to 0.05 Å, which gained 0.19 eV, and the defect's structures were given the same moves beforehand. The valence-band top is the perfect cell's highest level, moved by r²SCAN's step from its k-point to the true top. The gap of 2.15 eV is HSE06's by our DFT code on r²SCAN's structure, plus the 0.01 eV by which relaxing widened it at the cell's k-point. These values leave out spin–orbit coupling, which narrows the ground state's gap by 0.03 eV.", "With r²SCAN+rVV10, VASP also relaxed the states that are stable or nearly so in a larger supercell, of 120 atoms whose images lie 14.8 Å apart, and corrected them likewise. That changed their energies by −0.10 eV at +1, −0.05 eV at 0 and −0.09 eV at −1. HSE06 wasn't run in that cell, and its energies at those charges are given the same changes.", "As the Fermi level rises through the gap, the defect's charge goes from +1 to −1. (+1/−1) lies 1.71 eV above the valence-band top and 0.43 eV below the conduction-band bottom. It takes more than one electron at once, but there the charge 0 lies 0.07 eV higher, so near that a negative U isn't shown.", "Counting from the valence-band top, the study from r²SCAN+rVV10's energies, in HSE06's gap of 2.14 eV on r²SCAN's structure, has (+1/−1) at 1.65 eV.", "At a charge of +1, it has 1 In at 2.28 Å and 2 Sb at 2.44 to 2.47 Å, where S had 2 Sb at 2.54 Å and 1 In at 2.62 Å, and lies 0.7 Å off the site. At a charge of −1, it has 1 Sb at 2.01 Å and 1 In at 2.58 Å, where S had 2 Sb at 2.54 Å and 1 In at 2.62 Å (of which 1 Sb is now 3.51 Å away), and lies 0.9 Å off the site, and one Sb atom has moved 0.7 Å towards the defect's site.", "The defect's own relaxation in HSE06 gained 0.04 eV at +1, 0.02 eV at 0 and 0.06 eV at −1.", "The following capture's numbers are only for information, and aren't settled, since one of its two states isn't counted as stable. At a charge of −1 the defect can capture a hole from the valence-band top, which frees 1.64 eV. The atoms then move, by 11.2 amu^½ Å in mass-weighted distance, and give 0.84 eV to phonons, so the emission peaks at 0.80 eV. Of that relaxation, 0.12 eV is the correction for the cell's size, mostly for the ions' polarisation beyond it. The motion and its forces are only those within the cell. By the forces that set off that motion, the phonons' mean energy is 16 meV, and so the Huang–Rhys factor is 53. That makes the band 0.27 eV wide at half its height in the cold, and 0.50 eV at 300 K. The two states' parabolas cross 0.19 eV up, which is the classical barrier to capture without light. Any error in HSE06's gap passes into these energies. This capture is at the level (0/−1), 1.64 eV above the valence-band top and 0.50 eV below the conduction-band bottom. That isn't among the levels above, since the state at a charge of 0 misses being stable by 0.07 eV where it comes nearest. In that state, with one unpaired electron and 68% of the atoms' spin on one Sb, it has 1 Sb at 2.06 Å and 1 In at 2.35 Å, where S had 2 Sb at 2.54 Å and 1 In at 2.62 Å (of which 1 Sb is now 3.10 Å away), and lies 0.7 Å off the site.", "The levels on the other sites are only for information, and are from r²SCAN+rVV10's energies in the first supercell, counted from HSE06's valence-band top. On S1 it costs 0.55 eV less in mid-gap, and has (+1/0) shallow, under 0.01 eV from the conduction-band bottom by a hydrogen-like model. On S2 it costs 0.13 eV less in mid-gap, and has (+1/0) at 1.85 eV; (0/−1) unsettled at 1.95 eV.", "The remaining notes are on the crystal's structure and ground state.", "Learned potentials relaxed some other structures of this formula and put them higher, and DFT didn't calculate them, so one may still be lower."]}, "run_times": {"this_property": ["Our DFT code, r²SCAN single point, 2 runs (20 atoms): 11 s (20 k-points) and 27 s (84 k-points) on 4 vCPUs (AMD EPYC).", "Our DFT code, r²SCAN single point with band energies, 2 runs (20 atoms, 20 k-points): 8 s (bands at 24 k-points) and 14 s (bands at 67 k-points) on 16 vCPUs (AMD EPYC).", "Our DFT code, r²SCAN single point with band energies (20 atoms, 48 k-points, bands at 4 k-points): 20 s on 4 vCPUs (AMD EPYC).", "Our DFT code, HSE06 single point with band energies (20 atoms, 24 k-points, bands at 7 k-points): 4.7 min on 16 vCPUs (AMD EPYC).", "Our DFT code, r²SCAN DFPT Γ-point phonons, permittivity and Born charges with their ground state (20 atoms, 36 k-points, further k-points of its own for the field's response): 95 s on 16 vCPUs (AMD EPYC).", "pydefect, finite-size charge corrections, 54 runs: 2 to 5 s each on 4 vCPUs, summing to 2.5 min.", "Its runs, timed or not, include those on the perfect crystal, and the semilocal search for the defect's structures."]}}